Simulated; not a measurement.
{"formula": "Sr3Fe3TaSi2O14", "space_group": "P321", "property": "a calculation that gave no result", "of": {"calculation": "magnetocrystalline anisotropy", "settings": {"functional": "r2SCAN", "self-consistent": false}}, "method": {"name": "magnetocrystalline anisotropy, for the crystal as relaxed in r²SCAN+U (U = 2.5 eV on Fe)", "program": "dft"}, "notes": ["The remaining notes are on the crystal's structure and ground state.", "In our tests on oxides, the gap in r²SCAN with a U missed measured ones by 0.5 eV on average, and was about as often too wide as too narrow.", "r²SCAN+U can choose the wrong magnetic order, or give one to a crystal that really has none."], "caution": "The crystal's structure or ground state is in some doubt; see the notes after the results.", "structure": {"cell": {"a": 8.324, "c": 5.15}, "sites": [["Sr", "3e", 0.4303, 0, 0], ["Fe", "3f", 0.7515, 0, 0.5], ["Ta", "1a", 0, 0, 0], ["Si", "2d", "1/3", "2/3", 0.4608], ["O", "2d", "1/3", "2/3", 0.7716], ["O", "6g", 0.0859, 0.2193, 0.7706], ["O", "6g", 0.1671, 0.6923, 0.3292]], "relaxed_in": "r²SCAN+U (U = 2.5 eV on Fe)", "starting_structure": "a calculated one from the Materials Cloud three-dimensional crystals database, as copied in the data set Massive Atomic Diversity"}, "ground_state": {"method": "r²SCAN+U", "program": "dft", "energy_above_hull_meV_per_atom": 10, "magnetic_order": "ferrimagnetic", "kind_of_order_is_decided_in_this_method": false}, "notes_on_the_results": {"notes": ["The anisotropy is not settled, since the spins' response to spin–orbit coupling comes out unstable. An unstable response may be the method's fault, or the calculated collinear order may be no minimum.", "The remaining notes are on the crystal's structure and ground state.", "The magnetic order is undecided, since most of the net moment is that of Fe spins, alone or in chains or layers, on which the other spins' couplings largely cancel, and no order was obtained that differs only in that these alternate.", "A non-collinear magnetic order, of which none was calculated, is likely to be lower."]}, "run_times": {"this_calculation": ["r²SCAN single point with force-theorem magnetic anisotropy, stopped by an error, 3 runs (23 atoms, 36 k-points, spin-polarised): 51 to 72 s each on 16 vCPUs, summing to 3.2 min."]}}